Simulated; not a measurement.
{"formula": "MgHfAs2", "space_group": "R-3m", "property": "optical response and colour of a metal", "method": {"name": "r²SCAN", "program": "dft", "known_error": "In our tests on 21 metals, its reflectance near 633 nm missed the measured one by 4 percentage points in the median, but by 19 to 28 in copper, TiN and AuAl₂, and in an earlier test by 38 in VN."}, "notes": ["The spectrum is that of independent particles, without local fields or spin–orbit coupling. The free electrons' damping isn't calculated, but taken as 0.1 eV. The transitions between bands are smeared by 0.1 eV, and their lifetimes, which would smooth peaks and dips, are left out.", "A reflectance is a flat surface's at normal incidence, and the colour is that of its mirror reflection in daylight. They and ε are means over polarisations. The film is free-standing and has that mean ε, and the sunlight is AM1.5G. The sphere is far smaller than the wavelength, and a value for a range is a mean over photon energy. The dip is the lowest clear local minimum from 390 to 750 nm, and its place is only rough.", "The lowest plasmon is taken as the first energy at which ε₁ rises through zero with an ε₂ under 2, or under 5 if that zero is sharp. The strongest peak of energy loss can lie far higher."], "structure": {"cell": {"a": 3.848, "c": 19.213}, "sites": [["Mg", "3a", 0, 0, 0], ["Hf", "3b", 0, 0, 0.5], ["As", "6c", 0, 0, 0.2481]], "relaxed_in": "r²SCAN", "starting_structure": "a calculated one from the Alexandria database"}, "values": {"unscreened_plasma_energy_of_free_electrons_eV": 2.42, "least_unscreened_plasma_energy_over_polarisations_eV": 2.08, "polarisation_of_plasmon_and_onset": "across c", "lowest_plasmon_eV": 0.6, "interband_onset_eV": null, "width_of_clear_window_above_plasmon_eV": 0.44, "reflectance_percent": {"450 nm": 29, "550 nm": 45, "633 nm": 57, "650 nm": 57}, "permittivity_at_633_nm": {"ε1": -4.0, "ε2": 20}, "dip_in_reflectance": {"wavelength_nm": 430, "reflectance_percent": 28}, "interband_ε2": {"0.5 eV": 1.4, "0.75 eV": 0.44, "1 eV": 0.62, "1.25 eV": 6.2, "1.5 eV": 21, "2 eV": 17, "3 eV": 6.0, "5 eV": 14}, "plasmonic_quality_−ε1/ε2_at_633_nm": 0.2, "colour_CIELAB": {"L*": 73, "a*": 5, "b*": 20, "C*": 21}, "sunlight_absorbed_by_an_opaque_piece_percent": 56, "daylight_through_a_10_nm_film_percent": 39, "width_of_hyperbolic_range_eV": 0.0, "absorption_of_a_small_sphere_in_water_um2_per_um3": {"400 to 700 nm": 15, "700 to 1350 nm": 1.8}, "mean_interband_ε2_from_800_to_2500_nm": 4.9}, "ground_state": {"method": "r²SCAN", "program": "dft", "energy_above_hull_meV_per_atom": 0, "magnetic_order": "none"}, "notes_on_the_results": {"notes": ["The free electrons' plasma energy is 2.42 eV (2.6 across c and 2.1 along c). The plasmon is given for light polarised across c, where the crystal conducts best. With the transitions between bands, the lowest plasmon lies at 0.60 eV, where that polarisation's ε₁ rises through zero and ε₂, with the free electrons' part, is 3.7. With such a loss a zero counts only if its width is under a fifth of its energy, and this one's width is 0.10 eV, which depends on the assumed damping. By axis, the lowest plasmons are: 0.60 eV across c and none under 8 eV (a zero at 0.55 eV is too damped) along c.", "Up to 8 eV, the mean ε₂ of the transitions between bands has local peaks of 33 at 1.7 eV and 16 at 4.1 eV. For light polarised across c, the ε₂ of the transitions between bands is already over 1 at 0.3 eV, the lowest energy that is looked at, so no onset is given. But it falls under 1 higher up. Counting only energies below 5 eV, it stays there longest from 0.58 eV, and that stretch ends at 1.04 eV. It stays under 1 from the plasmon up to 1.04 eV, which is a clear window of 0.44 eV.", "At 633 nm, by axis, ε is −9.8 + 25i across c and 7.6 + 12i along c. Depending on the polarisation, it reflects 65% across c and 40% along c, a contrast of 26 points by the unrounded values.", "Between 0.5 and 5 eV, a small sphere of it in water absorbs with its most prominent peak at 2.40 eV, where its cross-section for each volume is 22 μm² per μm³ and ε is −0.53 + 8.0i for the polarisation that absorbs most. By 5 eV that cross-section has risen further, to 34. The sphere's plasmon needs ε₁ near −3.5 and a small ε₂.", "From 1.82 eV to 2.43 eV, ε₁ is negative for one polarisation and positive for another, and that is the widest of several such stretches. But to count as hyperbolic it has to be larger in size than ε₂ in both, and no such range is 0.05 eV wide. Within that stretch it comes nearest at 2.04 eV, where ε is −8.5 + 18i across c and 7.2 + 11i along c."]}, "run_times": {"this_property": ["r²SCAN single point with independent-particle optics (4 atoms, 864 k-points, 64 bands, k·p interpolation between the k-points): 36 s on 4 vCPUs (AMD EPYC)."]}}